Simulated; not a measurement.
{"formula": "KNaSnS3", "space_group": "Cmcm", "property": "effective masses", "method": {"name": "r²SCAN+rVV10 without spin–orbit coupling or phonons, as the bare bands' conductivity masses, averaged over each edge's carriers at 300 K", "program": "The DFT code and BoltzTraP2 26.3.1", "known_error": "In our tests against HSE06 with spin–orbit coupling, r²SCAN's mean masses were 8% off for the electrons of 12 semiconductors and 13% off for the holes of nine, which were mostly too light."}, "notes": ["A carrier's mass is the harmonic mean over directions.", "The distance to the next band is the least at one k-point, among the states within 0.1 eV of the edge.", "Coordinates of k are in the reciprocal axes of the conventional cell.", "The remaining notes are on the crystal's structure and ground state.", "The gap in r²SCAN+rVV10 is typically 20 to 30% too narrow, by our tests."], "structure": {"cell": {"a": 3.962, "b": 14.507, "c": 11.17}, "sites": [["K", "4c", 0, 0.2591, 0.25], ["Na", "4a", 0, 0, 0], ["Sn", "4c", 0, 0.5448, 0.25], ["S", "4c", 0, 0.9365, 0.25], ["S", "8f", 0, 0.3683, 0.575]], "relaxed_in": "r²SCAN+rVV10", "starting_structure": "a calculated one from the Alexandria database"}, "values": {"electron_mass_mₑ": 0.4, "electron_masses_by_direction_mₑ": {"along a": 0.21, "along c": 0.64, "along b": 0.84}, "electron_density_of_states_mass_mₑ": 0.45, "effective_density_of_conduction_states_at_300_K_per_cm3": 7.6e+18, "conduction_bottom_at": "Γ", "distance_to_the_next_conduction_band_eV": 0.41, "hole_mass_mₑ": 1.5, "hole_masses_by_direction_mₑ": {"along a": 0.53, "along c": 6.5, "along b": 29}, "hole_density_of_states_mass_mₑ": 3.2, "effective_density_of_valence_states_at_300_K_per_cm3": 1.5e+20, "valence_top_at": "zone-boundary point k = (0, 1, 0)", "distance_to_the_next_valence_band_eV": 0.0}, "ground_state": {"method": "r²SCAN+rVV10", "program": "dft", "energy_above_hull_meV_per_atom": 69, "magnetic_order": "none"}, "run_times": {"this_property": ["r²SCAN+rVV10 single point with band energies, 6 runs (12 atoms, 40 k-points): from 10 s (bands at 48 k-points) to 26 s (bands at 320 k-points) on 16 vCPUs (Intel Xeon), summing to 95 s.", "BoltzTraP2, band interpolation and Boltzmann transport (12 atoms, 6 bands, 572 irreducible k-points): 12 s on 4 vCPUs (AMD EPYC).", "Together these used 26 vCPU-minutes."]}}